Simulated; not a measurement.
{"formula": "Ni8PtAs2", "space_group": "Cm", "property": "orbital make-up of the electronic states", "method": {"name": "r²SCAN, with Löwdin's projections of the states", "program": "our DFT code", "known_error": "In our tests on 61 crystals, our DFT code and VASP agreed within 0.05 eV on a centre and 1 point on a share nine times in ten, but another choice of orbitals often changes a share by 10 to 60% of itself, and typically moves a centre by 0.1 eV, or by 0.3 for an early metal's d and 0.7 for a metal's p."}, "notes": ["Our DFT code projects the states on free atoms' orbitals, made orthogonal by Löwdin's method, and our own script averages over energy, so counts and shares are approximate.", "A shell's centre is the mean energy of the middle 80% of its filled states, over all its element's atoms, and its marks are the means around their 10% and 90% points. Its count includes its share of the bonds, so a formally empty shell has one too.", "Energies are from the Fermi level, and states are counted down to −12 eV, or −17 for As 4s and As 4p. A shell may have gaps between its marks, so its centre is a mean and needn't be a level. Weight in a distant band can pull a mark far out, and the centre too.", "Densities of states are of both spins, and are converged to about 5%, except beside narrow peaks and in dips. Those at the Fermi level are averaged over about 0.1 eV, so beside a steep edge they take in its tail.", "The rest of the states lies in shells that aren't named, such as most elements' outer s, or in no orbital, as between the atoms. Most metals' empty p shells aren't projected on, so their neighbours' counts and shares take in part of that weight.", "These states are calculated without spin–orbit coupling, which would split Pt 5d."], "structure": {"cell": {"a": 6.288, "b": 11.827, "c": 4.251, "beta": 123.67}, "sites": [["Ni", "2a", 0, 0, 0], ["Ni", "2a", 0.2413, 0, 0.7151], ["Ni", "4b", 0.1171, 0.3832, 0.9761], ["Ni", "4b", 0.2896, 0.1793, 0.1059], ["Ni", "4b", 0.3091, 0.3109, 0.6387], ["Pt", "2a", 0.538, 0, 0.4232], ["As", "4b", 0.0461, 0.1586, 0.3697]], "relaxed_in": "r²SCAN", "starting_structure": "a calculated one from the Alexandria database"}, "values": {"filled_shells": {"Ni 3d": {"electrons_per_atom": 8.9, "centre_eV": -1.86, "lower_mark_eV": -3.9, "upper_mark_eV": -0.5}, "Pt 5d": {"electrons_per_atom": 9.1, "centre_eV": -3.57, "lower_mark_eV": -5.2, "upper_mark_eV": -0.6}, "As 4s": {"electrons_per_atom": 1.6, "centre_eV": -12.8, "lower_mark_eV": -13.7, "upper_mark_eV": -7.0}, "As 4p": {"electrons_per_atom": 3.7, "centre_eV": -5.56, "lower_mark_eV": -7.3, "upper_mark_eV": -2.5}}, "states_at_the_fermi_level_per_eV_per_atom": 0.83, "mean_states_per_eV_per_atom_in_ranges_from_the_fermi_level": {"−1.5 to 0 eV": 1.92, "−0.3 to 0 eV": 1.24, "0 to 0.3 eV": 0.75, "0 to 1.5 eV": 0.5}, "shares_at_the_fermi_level_percent": {"Ni 3d": 75, "Pt 5d": 12, "As 4p": 5, "As 4s": 2, "the rest": 6}, "states_at_the_fermi_level_per_eV_per_atom_of_its_element": {"Ni 3d": 0.86, "Pt 5d": 1.05, "As 4s": 0.076, "As 4p": 0.25}}, "ground_state": {"method": "r²SCAN", "program": "our DFT code", "energy_above_hull_meV_per_atom": 101, "magnetic_order": "none"}, "notes_on_the_results": {"notes": ["Within 1.5 eV of the Fermi level the density of states, per eV and atom and averaged over about 0.1 eV, is highest (2.47) at −0.65 eV. Within 1.5 eV of the Fermi level it is lowest (0.32) at +1.30 eV."]}, "run_times": {"this_property": ["Our DFT code, r²SCAN single point with density of states (11 atoms, 9×9×9 k-mesh, 17×17×17 k-mesh for the density of states): 2.3 min on 16 vCPUs (AMD EPYC)."]}}